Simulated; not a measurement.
{"step": "SiF2CH3* → CH3* + SiF2*", "face": "δ-Ni₂Si(100)", "about": "Part of a network of reactions for the thermal atomic layer deposition of Ni2Si on itself. The slab was cut from the crystal at rev-vdW-DF2's lattice (a = 5.016, b = 3.715, c = 7.040 Å), and is 6.9 Å thick, with its lowest 44% of atoms held and Ni outermost. In rev-vdW-DF2 it had the lowest surface energy, by only 1 to 3%, of 57 endings of 9 low-index faces that aren't polar, each in its smallest cell, at chemical potentials midway between those of the film's equilibria with its two neighbouring solids. In rev-vdW-DF2's tests of this slab with Cl, CO and an adatom, a finer k-mesh than the energies' moved an energy of adsorption by up to 0.007 eV (0.5%), a wider cell (where the site was the same) by 0.009 eV (0.7%), and more held layers by 0.07 eV (5.0%), where the percentages are of those energies' mean size. The film is taken to be this form of the crystal, though it may grow in another, or be amorphous.", "method": "Plane-wave PAW DFT in our DFT code. rev-vdW-DF2 made the structures and vibrations, from starts that learned potentials proposed, and r²SCAN+rVV10, optB88-vdW and RPBE are single points on those structures. optB88-vdW is close kin to rev-vdW-DF2, so their agreement shows little, and RPBE has no dispersion, so it binds large fragments too weakly. A star marks what is adsorbed. Each fragment is alone in its cell on a clean face, where a film that grows is crowded and rough. Energies are electronic, with no zero-point energy unless they say so. The slab is Ni48Si24, with its lowest 32 atoms held, in a cell of 1.05 nm² by 25 Å, with a dipole correction. Its k-mesh is 2×2 shifted for structures and 3×3 for energies, which are extrapolated from a Gaussian smearing of 0.2 eV. Each energy had a search for lower electronic states. rev-vdW-DF2's also tested for a magnet, and the other methods have spin only where it found one. Wavenumbers are with the slab held still, so by the reduced mass the stretch of a bond to one of its atoms is too low, by up to about half where that atom is much the lighter. Reactants and products are each at their lowest found, and apart, from runs that aren't among those timed here. Atoms count as bonded within 1.22 times the sum of their covalent radii plus 0.1 Å, and hollows of different stacking aren't told apart.", "search": "The learned potential PET-MAD began 18 scans and 40 guesses with the bonds half made, and refined the lowest, which it also tried at 24 other places. Another learned potential climbed from 32 copies of the lowest tops. DFT tried 3 of the lowest paths, and a lower one may exist. Moves between sites and conformers are taken to be faster than the step. One calculator jumped between all these structures, which is the likely cause of any warning on its trajectory's energy.", "known_errors": ["Against 15 barriers of small molecules on Ru, Rh, Ir and NiAl, derived from measurements (three are those of functionals that match molecular beams, one of them RPBE), the mean absolute error was 0.41 eV (46% of the mean size) in rev-vdW-DF2, 0.50 (55%) in r²SCAN+rVV10, 0.35 (39%) in optB88-vdW and 0.16 (18%) in RPBE. On average rev-vdW-DF2 put the 7 from the gas 0.56 eV (77%) too low, the 5 splittings on the surface 0.29 eV (31%) too low and the 3 recombinations 0.28 eV (22%) too high. In rev-vdW-DF2, 29 differences between them of over 0.2 eV (0.87 on average) were 58% off, and 86% had the right sign. So rev-vdW-DF2 missed our pass mark (0.2 eV and 25%, with differences under 50% off and 85% right in sign). RPBE met it. Trends between faces are barely tested. No measured case had a halogen, a precursor or a large ligand, or was on Mo or a silicide.", "A random 162 steps were searched again on PET-MAD alone, about three times as hard and from another seed. In rev-vdW-DF2 its top was over 0.1 eV lower (about 14% of a typical barrier) in 24, and that much higher in 11. Only 10 of the lower ones were converged saddles that lead to the products, and those were at most 0.5 eV lower.", "As a test of the program alone, VASP made r²SCAN+rVV10 single points on the same structures for 1099 steps of smaller fragments without spin. Its barriers differed from our DFT code's by a mean 0.004 eV (0.6% of their mean size), and by at most 0.03."], "outcome": "In DFT a rough band between a minimum of the reactants and one of the products showed no saddle above both, so the top is the highest minimum on it.", "top_above_the_reactants_eV": {"rev-vdW-DF2": 0.51, "r²SCAN+rVV10": 0.61, "optB88-vdW": 0.55, "RPBE": 0.56, "range": "0.10 eV, 18% of their mean size (0.10 eV without RPBE)"}, "reaction_energy_eV": {"rev-vdW-DF2": 0.29, "r²SCAN+rVV10": 0.3, "optB88-vdW": 0.34, "RPBE": 0.42, "range": "0.13 eV, 39% of their mean size (0.05 eV without RPBE)", "signs": "agree"}, "rates": {"about": "By transition-state theory, at kT/h over the highest in free energy of the top and the two sides, with no tunnelling, diffusion or count of equivalent paths. Where two fragments meet, a constant is per site, and is to be multiplied by both coverages. The adsorbate's atoms vibrate harmonically on a rigid slab, with imaginary modes and those under 50 cm⁻¹ raised to that, which understates the entropy of what is loosely bound.", "°C": [200, 300, 400], "forward": {"rev-vdW-DF2_zero_point_change_to_the_top_eV": -0.04, "rev-vdW-DF2_prefactor_over_the_top_at_300_°C_per_s": "3.9e+13", "log10_rate_constant_per_s": {"rev-vdW-DF2": [8.5, 9.5, 10.2], "r²SCAN+rVV10": [7.4, 8.6, 9.5], "optB88-vdW": [8.1, 9.1, 9.9], "RPBE": [8.0, 9.1, 9.8], "range": [1.1, 0.9, 0.7], "range_without_RPBE": [1.1, 0.9, 0.7]}}, "backward": {"rev-vdW-DF2_zero_point_change_to_the_top_eV": -0.02, "rev-vdW-DF2_prefactor_over_the_top_at_300_°C_per_s": "6.3e+13", "log10_rate_constant_per_s": {"rev-vdW-DF2": [11.5, 12.0, 12.4], "r²SCAN+rVV10": [10.6, 11.3, 11.8], "optB88-vdW": [11.6, 12.1, 12.5], "RPBE": [12.4, 12.7, 13.0], "range": [1.8, 1.4, 1.2], "range_without_RPBE": [1.0, 0.8, 0.7]}}}, "in_rev-vdW-DF2": {"apart": {"SiF2CH3*": "C to 1 Ni; Si to 2 Ni", "CH3*": "C to 1 Ni and 1 Si; H to 1 Ni", "SiF2*": "Si to 2 Ni and 1 Si"}, "along_the_path": {"before": {"eV_against_the_top_on_the_structures_mesh": -0.5, "parting_C1–Si5_Å": 1.91, "bonded": "C to 1 Ni; Si to 2 Ni"}, "top": {"eV_against_the_top_on_the_structures_mesh": 0.0, "parting_C1–Si5_Å": 3.33, "bonded": "C to 1 Ni and 1 Si; Si to 2 Ni"}, "after": {"eV_against_the_top_on_the_structures_mesh": 0.0, "parting_C1–Si5_Å": 3.33, "bonded": "C to 1 Ni and 1 Si; Si to 2 Ni"}}, "at_the_top": {"bonds_to_the_slab_Å": {"C1–Ni(s)": [2.1], "C1–Si(s)": [2.19], "Si5–Ni(s)": [2.19, 2.28]}, "own_bonds_Å": {"C1–H2": 1.1, "C1–H3": 1.12, "C1–H4": 1.1, "Si5–F6": 1.61, "Si5–F7": 1.61}, "bader_charge_e": -0.16, "bader_charges_e": {"C1": -0.49, "H2": 0.05, "H3": 0.04, "H4": 0.05, "Si5": 1.91, "F6": -0.85, "F7": -0.85}, "work_function_eV": {"clean": 4.95, "with_it": 5.1}, "d_band_centre_of_the_bonded_atoms_when_clean_eV": -1.48, "largest_move_of_a_slab_atom_Å": 0.23, "wavenumbers_cm-1": "39 76 87 97 117 149 170 196 243 370 372 550 661 821 847 1171 1359 1372 2807 2967 3051", "structure_Å": "C1 0.00 0.00 1.49; H2 -0.52 0.80 2.03; H3 -0.73 -0.84 1.48; H4 0.86 -0.41 2.05; Si5 2.25 2.45 1.60; F6 3.27 1.75 2.64; F7 1.43 3.44 2.57; Si(s) -0.42 -0.44 -0.61; Ni(s) 1.09 1.16 0.12; Ni(s) 2.79 2.95 -0.46"}}, "notes": ["Another path has a saddle in rev-vdW-DF2, at +0.40 eV from this top."], "run_times": ["a search for a fragment's poses with the learned potential PET-MAD (79 atoms): 567 s on 16 vCPUs (AMD EPYC).", "a search for a step's saddles with the learned potential PET-MAD (79 atoms): 1,991 s on 16 vCPUs (AMD EPYC).", "rev-vdW-DF2 search for a saddle and its ends in our DFT code, with the learned potential PET-MAD choosing the steps, 2 runs (79 atoms): 513 to 2,049 s each on 16 vCPUs (AMD EPYC).", "rev-vdW-DF2 relaxation of a slab in our DFT code (72 atoms): 23 s on 16 vCPUs (AMD EPYC).", "rev-vdW-DF2 single point on a slab in our DFT code, with a search for lower electronic states, 3 runs (72 to 79 atoms): 17 to 325 s each on 16 vCPUs (AMD EPYC).", "r²SCAN+rVV10 single point on a slab in our DFT code, with a search for lower electronic states, 2 runs (72 to 79 atoms): 100 to 299 s each on 16 vCPUs (AMD EPYC).", "optB88-vdW single point on a slab in our DFT code, with a search for lower electronic states, 2 runs (72 to 79 atoms): 37 to 210 s each on 16 vCPUs (AMD EPYC).", "RPBE single point on a slab in our DFT code, with a search for lower electronic states, 2 runs (72 to 79 atoms): 30 to 40 s each on 16 vCPUs (AMD EPYC).", "searches for saddles and their ends with a learned potential, and not DFT (79 atoms): 25 s on one shared H100.", "rev-vdW-DF2 force constants of an adsorbate by finite differences in our DFT code, 2 runs (79 atoms): 216 to 789 s each on 16 vCPUs (AMD EPYC, Intel Xeon)."]}